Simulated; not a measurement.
{"formula": "La2RuC4", "space_group": "Ibam", "property": "orbital make-up of the electronic states", "method": {"name": "r²SCAN, with Löwdin's projections of the states", "program": "our DFT code", "known_error": "In our tests on 61 crystals, our DFT code and VASP agreed within 0.05 eV on a centre and 1 point on a share nine times in ten, but another choice of orbitals often changes a share by 10 to 60% of itself, and typically moves a centre by 0.1 eV, or by 0.3 for an early metal's d and 0.7 for a metal's p."}, "notes": ["Our DFT code projects the states on free atoms' orbitals, made orthogonal by Löwdin's method, and our own script averages over energy, so counts and shares are approximate.", "A shell's centre is the mean energy of the middle 80% of its filled states, over all its element's atoms, and its marks are the means around their 10% and 90% points. Its count includes its share of the bonds, so a formally empty shell has one too.", "Energies are from the Fermi level, and states are counted down to −12 eV, or −17 for La 5d and C 2p. A shell may have gaps between its marks, so its centre is a mean and needn't be a level. Weight in a distant band can pull a mark far out, and the centre too.", "Densities of states are of both spins, and are converged to about 5%, except beside narrow peaks and in dips. Those at the Fermi level are averaged over about 0.1 eV, so beside a steep edge they take in its tail.", "The rest of the states lies in shells that aren't named, such as most elements' outer s, or in no orbital, as between the atoms. Most metals' empty p shells aren't projected on, so their neighbours' counts and shares take in part of that weight.", "The d shell of La is wide enough to take in part of the neighbours' states, so its weight in the filled states and at the Fermi level can be too high.", "The f shell of La is empty in the free atom, so its count is mixed in from other states, and its weight in the filled states and at the Fermi level depends much on the projection."], "values": {"filled_shells": {"La 5d": {"electrons_per_atom": 1.8, "centre_eV": -3.25, "lower_mark_eV": -9.0, "upper_mark_eV": -0.6}, "La 4f": {"electrons_per_atom": 0.2, "centre_eV": -2.28, "lower_mark_eV": -5.7, "upper_mark_eV": -0.5}, "Ru 4d": {"electrons_per_atom": 7.0, "centre_eV": -2.89, "lower_mark_eV": -6.9, "upper_mark_eV": -1.0}, "C 2p": {"electrons_per_atom": 3.1, "centre_eV": -4.57, "lower_mark_eV": -9.9, "upper_mark_eV": -1.2}}, "states_at_the_fermi_level_per_eV_per_atom": 0.15, "mean_states_per_eV_per_atom_in_ranges_from_the_fermi_level": {"−1.5 to 0 eV": 0.42, "−0.3 to 0 eV": 0.14, "0 to 0.3 eV": 0.16, "0 to 1.5 eV": 0.43}, "shares_at_the_fermi_level_percent": {"La 5d": 42, "C 2p": 27, "Ru 4d": 21, "La 4f": 5, "the rest": 5}, "states_at_the_fermi_level_per_eV_per_atom_of_its_element": {"La 5d": 0.21, "La 4f": 0.028, "Ru 4d": 0.22, "C 2p": 0.07}}, "structure": {"cell": {"a": 7.919, "b": 10.237, "c": 5.466}, "sites": [["La", "8j", 0.152, 0.3497, 0], ["Ru", "4a", 0, 0, 0.25], ["C", "8j", 0.1687, 0.0729, 0], ["C", "8j", 0.1714, 0.6203, 0]], "relaxed_in": "r²SCAN", "starting_structure": "a calculated one from the Alexandria database"}, "ground_state": {"method": "r²SCAN", "program": "our DFT code", "energy_above_hull_meV_per_atom": 19, "magnetic_order": "none"}, "notes_on_the_results": {"notes": ["Within 1.5 eV of the Fermi level the density of states, per eV and atom and averaged over about 0.1 eV, is highest (0.84) at the lower end of that range. Within 1.5 eV of the Fermi level it is lowest (0.14) at −0.10 eV."]}, "run_times": {"this_property": ["Our DFT code, r²SCAN single point with density of states (14 atoms, 8×8×8 k-mesh, 15×15×15 k-mesh for the density of states): 47 s on 16 vCPUs (AMD EPYC)."]}}